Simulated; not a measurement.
{"formula": "Al2TeS4", "space_group": "I4/m", "property": "refractive index and optical absorption", "method": {"name": "r²SCAN by independent particles, moved to HSE06's gap, without excitons, local fields, phonons or spin–orbit coupling", "program": "dft", "known_error": "In our tests on 54 crystals with direct gaps over 1.2 eV, it missed the refractive index measured below the gap by 3% on average, while Abbe numbers were about a quarter too high, and absorption near the edge was often only half the measured."}, "notes": ["Local fields, which are strong in a molecule or a molecular ion, would lower the index most along its bonds, and can halve the birefringence. If p, d or f levels of Te form a band edge, spin–orbit coupling mixes them, which can brighten a weak or forbidden transition, though not one that parity forbids, and can shrink the spread between polarisations.", "The onsets share the error of HSE06's gap. In our tests on 150 semiconductors to which it gave 1 to 4 eV, HSE06 missed the measured gap by 0.3 eV on average, and was up to about 1 eV too narrow in ionic ones.", "Coordinates of k are in the reciprocal axes of the conventional cell.", "The remaining notes are on the crystal's structure and ground state.", "The gap in r²SCAN is typically 20 to 30% too narrow, by our tests."], "caution": "Some of these results are doubtful; see the notes after them.", "structure": {"cell": {"a": 7.426, "c": 6.078}, "sites": [["Al", "4d", 0, 0.5, 0.25], ["Te", "2a", 0, 0, 0], ["S", "8h", 0.152, 0.3308, 0]], "relaxed_in": "r²SCAN", "starting_structure": "a calculated one from the Alexandria database"}, "values": {"refractive_index_at_long_wavelengths": 2.52, "electronic_permittivity": 6.37, "refractive_index_at_589_nm": 2.73, "refractive_index_at_589_nm_by_polarisation": {"across c": 2.96, "along c": 2.21}, "birefringence_at_long_wavelengths": 0.561, "birefringence_at_589_nm": 0.75, "abbe_number": 8.8, "onset_of_direct_absorption_at_1_per_μm_eV": 2.93, "onset_above_band_gap_eV": 0.35, "onset_of_direct_absorption_at_10_per_μm_eV": 3.11, "direct_absorption_at_589_nm_per_μm": 0, "efficiency_of_an_ideal_solar_cell_0.5_μm_thick_by_direct_absorption_percent": 4.6}, "ground_state": {"method": "r²SCAN", "program": "dft", "energy_above_hull_meV_per_atom": 21, "magnetic_order": "none"}, "notes_on_the_results": {"notes": ["Every transition is moved up by 0.61 eV, which makes the least direct gap 2.93 eV, as in HSE06. The band gap in HSE06 is 2.58 eV, and without phonons nothing is absorbed between the two.", "The transition across r²SCAN's least direct gap, at a point near k = (0.67, 0.1, 0), is forbidden or nearly so: its Kane energy 2|p|²/m is under 0.01 eV. The first transition at that point whose mean Kane energy is 1 eV or more lies 0.79 eV higher.", "Some polarisation reaches 1 per μm at 2.93 eV, and at 3.09 eV all of them do, a spread of 0.16 eV. By axis, it is first reached at 2.93 eV across c and 3.09 eV along c.", "Up to 10 eV, the mean ε₂, smoothed, has peaks of 1.8 at 3.2 eV, 12 at 4.5 eV and 8.9 at 8.4 eV.", "Sunlight (AM1.5G) offers 5.3 mA/cm² above the band gap of 2.58 eV, of which a film 500 nm thick on a mirror, with no reflection at its front, absorbs 2.2 by direct transitions. With only the radiative loss of a perfect absorber with that gap, a film's efficiency would be 4.6%. With so indirect a gap a real film also absorbs with a phonon's help, as silicon does, and could be far more efficient.", "Spin–orbit coupling, which is left out, narrows the least direct gap by 0.12 eV, and may move the onsets by as much."]}, "run_times": {"this_property": ["HSE06 single point with band energies (7 atoms, 63 k-points, bands at 8 k-points): 13 s on 16 vCPUs (AMD EPYC).", "r²SCAN single point with independent-particle optics, 2 runs (7 atoms, 96 k-points): 5 s (1 k-point for the optics, 13 empty bands) and 45 s (32 empty bands) on 4 vCPUs (AMD EPYC).", "Together these used 6.8 vCPU-minutes."]}}